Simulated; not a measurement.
{"material": "amorphous Ta₀.₈Ti₀.₂O₂.₀₆N₀.₂₃ on 4H-SiC", "family": "amorphous insulators on GaN and silicon carbide", "design": {"channel": "4H-SiC", "host": "Ta", "guest": "Ti", "share": 0.2, "nitrogen": 0.1}, "what": "band alignment of amorphous Ta₀.₈Ti₀.₂O₂.₀₆N₀.₂₃ on 4H-SiC(0001)", "method": "The line-up is the mean of 10 stacks in r²SCAN, and the insulator's edges are the median of 6 vibrating cells in dielectric-dependent PBE0. All were quenched with the learned potential PET-MAD. The channel's edges are HSE06's, with spin–orbit coupling. The code is our DFT code, but for the channel's lattice and spin–orbit shift and the permittivity, which are VASP's. The interfaces are abrupt, with no interlayer. A stack has a gap if r²SCAN gives it over 0.3 eV at its one k-point. The others are averaged in, and the barriers are unsound if they are the majority. The optical permittivity is from r²SCAN in VASP.", "check_against_measurements": {"summary": "Barriers for holes were compared with 18 photoemission values from three groups, mostly of simple oxides on GaN. A change of insulator within one group's values was 0.63 eV off, against 1.03 eV for predicting no change, but among the metal oxides alone it was hardly better than predicting no change. Barriers for electrons failed the same check (1.6 eV off, no better than no change), and oxynitrides, the interface's own dipole and the other properties are unchecked.", "properties": {"barrier for holes": {"bar": "missed, with an error in a change of 0.63 eV, where 0.5 was allowed and predicting no change gives 1.03", "least_change_taken_as_resolved": "0.65 eV"}}, "failed": {"barrier for electrons": "an error in a change of 1.63 eV, against a bar of 0.50 and 1.60 for predicting no change"}}, "known_limit": "Against 12 measured cases on GaN and SiC, ten of this method's conduction edges were within about 0.8 eV, as often high as low. MgO's was about 3 eV too low, and that of an oxide of Al and Ti 1.5 eV too high. So a change in the barrier for electrons between insulators was no better than predicting none.", "caveats": ["By our own rule, a cell is partly crystallised if its cations' strongest Bragg peak is over half a perfect crystal's. Glassy ones have 0.15 to 0.4 of it, and some lie between.", "The hybrid's gaps of these glasses can miss those of real films by about 2 eV either way. Silica's is 9.9 eV against a measured 8.9 (Afanas'ev and Stesmans, 2000), and MgO's barriers on GaN are 2.3 eV for holes and 0.1 for electrons, against a measured 1.2 and 2.8 (Supardan and colleagues, 2019)."], "percent_of_stacks_with_a_gap": 100.0, "channel_gap_ev": 3.137, "values": {"electron_barrier_ev": 0.004, "hole_barrier_ev": 1.603, "insulator_gap_ev": 4.744, "density_g_cm3": 6.277, "optical_permittivity": 4.259}, "standard_errors_of_sampling": {"electron_barrier_ev": 0.116, "hole_barrier_ev": 0.127, "insulator_gap_ev": 0.154, "density_g_cm3": 0.145, "optical_permittivity": 0.106}, "partly_crystallised_but_counted_with_the_rest": {"stacks": "0 of 10", "cells_of_the_glass": "0 of 6"}, "definitions": "The barrier for holes is the channel's valence edge less the insulator's, and that for electrons is the insulator's conduction edge less the channel's. By our own rule, the glass's valence edge passes over one filled level for every 20 anions, which in oxides usually puts it 0.2 to 0.7 eV under the highest, and with nitrogen can put it further. Its conduction edge passes over up to as many empty levels that are spread over fewer than ten atoms.", "run_times": ["r²SCAN and HSE06 on the channel's crystal in our DFT code (8 atoms): 8 s on 16 vCPUs (Intel Xeon).", "melt, quench and vibrations of the glass with PET-MAD, 6 runs (99 atoms): 1,449 to 2,530 s each on 4 vCPUs (AMD EPYC, Intel Xeon).", "r²SCAN relaxation of the glass in our DFT code, 6 runs (99 atoms): 272 to 1,160 s each on 16 vCPUs (AMD EPYC, Intel Xeon).", "levels of the glass in our DFT code, once with HSE06 and twice with dielectric-dependent PBE0, 6 runs (99 atoms): 320 to 517 s each on 16 vCPUs (AMD EPYC, Intel Xeon).", "melt and quench of the insulator on the channel with PET-MAD, 10 runs (278 atoms): 776 to 1,939 s each on 16 vCPUs (AMD EPYC, Intel Xeon).", "r²SCAN relaxation of the stack in our DFT code, 10 runs (374 atoms): 213 to 686 s each on 16 vCPUs (AMD EPYC, Intel Xeon)."]}